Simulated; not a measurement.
{"formula": "Rb2TiSi6O15", "space_group": "Cc", "property": "orbital make-up of the electronic states", "method": {"name": "r²SCAN, with Löwdin's projections of the states", "program": "our DFT code", "known_error": "In our tests on 61 crystals, our DFT code and VASP agreed within 0.05 eV on a centre and 1 point on a share nine times in ten, but another choice of orbitals often changes a share by 10 to 60% of itself, and typically moves a centre by 0.1 eV, or by 0.3 for an early metal's d and 0.7 for a metal's p."}, "notes": ["Our DFT code projects the states on free atoms' orbitals, made orthogonal by Löwdin's method, and our own script averages over energy, so counts and shares are approximate.", "A shell's centre is the mean energy of the middle 80% of its filled states, over all its element's atoms, and its marks are the means around their 10% and 90% points. Its count includes its share of the bonds, so a formally empty shell has one too.", "What a shell has below the lowest energy that is counted, as in the 2s bands of N, O and F, is left out, so its count can be short.", "Energies are from the valence-band top, and states are counted down to −12 eV, or −17 for Rb 4p. A shell may have gaps between its marks, so its centre is a mean and needn't be a level. Weight in a distant band can pull a mark far out, and the centre too.", "The shares of the highest filled and the lowest empty state are means over any states that are degenerate with them. Those within 0.3 eV can differ, since a flatter band nearby can outweigh that state.", "The rest of the states lies in shells that aren't named, such as most elements' outer s, or in no orbital, as between the atoms. Most metals' empty p shells aren't projected on, so their neighbours' counts and shares take in part of that weight.", "These states are calculated without spin–orbit coupling, which would split Rb 4p.", "The remaining notes are on the crystal's structure and ground state.", "In a wide-gap oxide of Ti, V, Nb, Ta, Mo or W, the gap in r²SCAN is typically 0 to 15% below the measured edge of absorption, by our tests."], "values": {"filled_shells": {"Rb 4p": {"electrons_per_atom": 6.0, "centre_eV": -8.48, "lower_mark_eV": -8.6, "upper_mark_eV": -8.3}, "Ti 3d": {"electrons_per_atom": 1.9, "centre_eV": -3.02, "lower_mark_eV": -4.7, "upper_mark_eV": -1.3}, "Si 3p": {"electrons_per_atom": 0.9, "centre_eV": -4.73, "lower_mark_eV": -7.4, "upper_mark_eV": -1.9}, "O 2p": {"electrons_per_atom": 5.2, "centre_eV": -2.74, "lower_mark_eV": -6.6, "upper_mark_eV": -0.5}}, "shares_within_0.3_eV_of_the_valence_band_top_percent": {"O 2p": 96, "Si 3p": 1, "the rest": 2}, "shares_within_0.3_eV_of_the_conduction_band_bottom_percent": {"Ti 3d": 81, "O 2p": 13, "Si 3p": 2, "the rest": 3}, "shares_of_the_highest_filled_state_percent": {"O 2p": 97, "Si 3p": 1, "the rest": 2}, "shares_of_the_lowest_empty_state_percent": {"Ti 3d": 82, "O 2p": 11, "Si 3p": 2, "the rest": 4}}, "structure": {"cell": {"a": 12.765, "b": 7.346, "c": 15.123, "beta": 105.09}, "sites": [["Rb", "4a", 0, 0.1237, 0], ["Rb", "4a", 0.0167, 0.3682, 0.3319], ["Ti", "4a", 0.283, 0.2601, 0.9274], ["Si", "4a", 0.0578, 0.1787, 0.7673], ["Si", "4a", 0.2222, 0.4315, 0.5615], ["Si", "4a", 0.2359, 0.0743, 0.2778], ["Si", "4a", 0.2871, 0.0278, 0.5906], ["Si", "4a", 0.3242, 0.4488, 0.2665], ["Si", "4a", 0.4962, 0.1022, 0.0775], ["O", "4a", 0.0443, 0.3012, 0.6762], ["O", "4a", 0.0971, 0.4997, 0.5501], ["O", "4a", 0.1057, 0.0214, 0.2498], ["O", "4a", 0.1343, 0.2765, 0.8545], ["O", "4a", 0.2164, 0.2096, 0.556], ["O", "4a", 0.2374, 0.1405, 0.027], ["O", "4a", 0.2364, 0.2968, 0.2808], ["O", "4a", 0.2694, 0.4937, 0.9811], ["O", "4a", 0.2897, 0.0074, 0.1972], ["O", "4a", 0.2975, 0.4886, 0.6608], ["O", "4a", 0.2981, 0.02, 0.8716], ["O", "4a", 0.3355, 0.3819, 0.8336], ["O", "4a", 0.4148, 0.0625, 0.5914], ["O", "4a", 0.4369, 0.2398, 0.9991], ["O", "4a", 0.441, 0.3445, 0.2892]], "relaxed_in": "r²SCAN", "starting_structure": "a measured one from the Crystallography Open Database"}, "ground_state": {"method": "r²SCAN", "program": "our DFT code", "energy_above_hull_meV_per_atom": 0, "magnetic_order": "none"}, "notes_on_the_results": {"notes": ["The highest energy at which Rb 4p holds most of the states is −8.29 eV, with no empty range between that and the next filled states."]}, "run_times": {"this_property": ["Our DFT code, r²SCAN single point with density of states (48 atoms, 48 k-points, 324-point k-mesh for the density of states): 4.8 min on 16 vCPUs (AMD EPYC)."]}}